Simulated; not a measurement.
{"formula": "Ca4Sb2O", "space_group": "I4/mmm", "property": "refractive index and optical absorption", "method": {"name": "r²SCAN+rVV10 by independent particles, moved to HSE06's gap, without excitons, local fields, phonons or spin–orbit coupling", "program": "dft", "known_error": "In our tests on 54 crystals with direct gaps over 1.2 eV, it missed the refractive index measured below the gap by 3% on average, while Abbe numbers were about a quarter too high, and absorption near the edge was often only half the measured."}, "notes": ["If p, d or f levels of Sb form a band edge, spin–orbit coupling mixes them, which can shrink the spread between polarisations.", "The onsets share the error of HSE06's gap. In our tests on 150 semiconductors to which it gave 1 to 4 eV, HSE06 missed the measured gap by 0.3 eV on average, and was up to about 1 eV too narrow in ionic ones.", "Coordinates of k are in the reciprocal axes of the conventional cell.", "The remaining notes are on the crystal's structure and ground state.", "The gap in r²SCAN+rVV10 is typically 20 to 30% too narrow, by our tests.", "With spin–orbit coupling a gap in r²SCAN+rVV10 is usually too narrow, so it needn't be nearer the real one than the gap without."], "caution": "Some of these results are doubtful; see the notes after them.", "values": {"refractive_index_at_long_wavelengths": 2.76, "electronic_permittivity": 7.63, "refractive_index_at_589_nm": 3.24, "refractive_index_at_589_nm_by_polarisation": {"across c": 3.3, "along c": 3.12}, "birefringence_at_long_wavelengths": 0.09, "birefringence_at_589_nm": 0.175, "abbe_number": null, "onset_of_direct_absorption_at_1_per_μm_eV": 1.84, "onset_above_band_gap_eV": 0.3, "onset_of_direct_absorption_at_10_per_μm_eV": 2.41, "direct_absorption_at_589_nm_per_μm": 4.9, "efficiency_of_an_ideal_solar_cell_0.5_μm_thick_by_direct_absorption_percent": 20.8}, "structure": {"cell": {"a": 4.669, "c": 16.207}, "sites": [["Ca", "4c", 0, 0.5, 0], ["Ca", "4e", 0, 0, 0.1651], ["Sb", "4e", 0, 0, 0.3607], ["O", "2a", 0, 0, 0]], "relaxed_in": "r²SCAN+rVV10", "starting_structure": "a measured one from the Crystallography Open Database"}, "ground_state": {"method": "r²SCAN+rVV10", "program": "dft", "energy_above_hull_meV_per_atom": 0, "magnetic_order": "none"}, "notes_on_the_results": {"notes": ["Every transition is moved up by 0.33 eV, which makes the least direct gap 1.84 eV, as in HSE06. The band gap in HSE06 is 1.54 eV, and without phonons nothing is absorbed between the two.", "The transition across r²SCAN+rVV10's least direct gap, at a point near k = (0, 0, 0.56), is allowed: its Kane energy 2|p|²/m is 3.6 eV, as a mean over polarisations (5.4 across c and 0.00 along c). That is summed over the 2 transitions within about 0.03 eV of the lowest.", "Some polarisation reaches 1 per μm at 1.84 eV, and at 2.36 eV all of them do, a spread of 0.52 eV. By axis, it is first reached at 1.84 eV across c and 2.36 eV along c.", "Up to 9 eV, the mean ε₂, smoothed, has peaks of 12 at 3.7 eV and 11 at 4.9 eV.", "Light of 589 nm lies above the direct gap, so the index there is the real part of a complex one, which we haven't tested and which can change fast with the wavelength. The mean index rises by 0.1516 from 656 to 486 nm, for an Abbe number of 14.8, which doesn't count, since the crystal absorbs at or near those wavelengths.", "Sunlight (AM1.5G) offers 27.6 mA/cm² above the band gap of 1.54 eV, of which a film 500 nm thick on a mirror, with no reflection at its front, absorbs 18.3. With only the radiative loss of a perfect absorber with that gap, a film's efficiency would be 20.8%. That counts only direct absorption. With so indirect a gap a real film also absorbs with a phonon's help, as silicon does, and could be far more efficient.", "Spin–orbit coupling, which is left out, narrows the least direct gap by 0.19 eV, and may move the onsets by as much. The absorption at 589 nm could then be much stronger."]}, "run_times": {"this_property": ["HSE06 single point with band energies (7 atoms, 147 k-points, bands at 2 k-points): 72 s on 16 vCPUs (AMD EPYC).", "r²SCAN+rVV10 single point with independent-particle optics, 2 runs (7 atoms, 100 k-points): 15 s (1 k-point for the optics, 33 empty bands) and 1.9 min (53 empty bands) on 4 vCPUs (Intel Xeon).", "Together these used 28 vCPU-minutes."]}}